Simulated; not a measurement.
{"formula": "Bi2NiHfO6", "space_group": "P2_1/c", "property": "effective masses", "method": {"name": "r²SCAN+U without spin–orbit coupling or phonons, as the bare bands' conductivity masses, averaged over each edge's carriers at 300 K", "program": "The DFT code and BoltzTraP2 26.3.1", "known_error": "We have no test on magnets, whose masses depend strongly on the functional and the U."}, "notes": ["A carrier's mass is the harmonic mean over directions.", "The distance to the next band is the least at one k-point, among the states within 0.1 eV of the edge.", "Spin–orbit coupling on its heavy atoms can change the masses markedly.", "The moments are held in their order, which a real crystal may have lost at 300 K. Another order, even of nearly the same energy, can halve or double a heavy mass.", "These masses can depend strongly on the U, and with the same U two codes differed by a quarter in one of our tests. Real carriers in such a crystal may hop as small polarons, which are left out.", "The remaining notes are on the crystal's structure and ground state.", "In our tests on oxides of divalent Mn or Ni, the gap in r²SCAN with a U was mostly too narrow, by up to 1.8 eV.", "With spin–orbit coupling a gap in r²SCAN+U is usually too narrow, so it needn't be nearer the real one than the gap without.", "r²SCAN+U can choose the wrong magnetic order, or give one to a crystal that really has none."], "caution": "The crystal's structure or ground state is in some doubt; see the notes after the results.", "values": {"electron_mass_mₑ": 1.0, "electron_masses_by_direction_mₑ": {"at 16° from the normal to the ab plane": 0.91, "along b": 0.99, "at 16° from a": 1.3}, "electron_density_of_states_mass_mₑ": 1.2, "effective_density_of_conduction_states_at_300_K_per_cm3": 3.4e+19, "distance_to_the_next_conduction_band_of_its_spin_eV": 0.01, "hole_mass_mₑ": 1.8, "hole_masses_by_direction_mₑ": {"at 6° from the normal to the bc plane": 1.1, "along b": 2.1, "at 6° from c": 3.5}, "hole_density_of_states_mass_mₑ": 1.9, "effective_density_of_valence_states_at_300_K_per_cm3": 6.8e+19, "distance_to_the_next_valence_band_of_its_spin_eV": 0.0}, "structure": {"cell": {"a": 5.515, "b": 5.839, "c": 9.637, "beta": 124.35}, "sites": [["Bi", "4e", 0.2409, 0.0439, 0.7513], ["Ni", "2a", 0, 0, 0], ["Hf", "2d", 0.5, 0, 0.5], ["O", "4e", 0.1344, 0.1881, 0.4481], ["O", "4e", 0.2666, 0.6948, 0.4471], ["O", "4e", 0.3629, 0.0338, 0.2497]], "relaxed_in": "r²SCAN+U (U = 2.4 eV on Ni)", "starting_structure": "a calculated one from the Alexandria database"}, "ground_state": {"method": "r²SCAN+U", "program": "dft", "energy_above_hull_meV_per_atom": 67, "magnetic_order": "antiferromagnetic"}, "notes_on_the_results": {"notes": ["The magnetic cell is twice as large as the crystal's primitive cell. That folds the bands, so the next band can be the same one, brought from another wavevector.", "The remaining notes are on the crystal's structure and ground state.", "The ground state's band edges weren't searched for again with spin–orbit coupling, so its gap with that may be too wide."]}, "run_times": {"this_property": ["r²SCAN+U single point with band energies, 8 runs (40 atoms, 80 k-points, spin-polarised): from 65 s (bands at 25 k-points) to 4.1 min (bands at 263 k-points) on 16 vCPUs, summing to 22 min.", "BoltzTraP2, band interpolation and Boltzmann transport (40 atoms, 22 bands, 556 irreducible k-points): 32 s on 4 vCPUs (AMD EPYC).", "Together these used 6.0 vCPU-hours."]}}